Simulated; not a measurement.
{"formula": "Cs2AgYCl6", "space_group": "Fm-3m", "property": "effective masses", "method": {"name": "r²SCAN+rVV10 without spin–orbit coupling or phonons, as the bare bands' conductivity masses, averaged over each edge's carriers at 300 K", "program": "The DFT code and BoltzTraP2 26.3.1", "known_error": "In our tests against HSE06 with spin–orbit coupling, r²SCAN's mean masses were 8% off for the electrons of 12 semiconductors and 13% off for the holes of nine, which were mostly too light."}, "notes": ["The distance to the next band is the least at one k-point, among the states within 0.1 eV of the edge.", "Spin–orbit coupling splits a degenerate valence top, and in our tests on nine cubic crystals made the holes' density-of-states mass 1.8 times lighter.", "The remaining notes are on the crystal's structure and ground state.", "r²SCAN+rVV10 puts Cu's and Ag's filled d levels too high, so such a compound's gap is typically 1 to 2 eV too narrow, and can close."], "caution": "Some of these results are doubtful; see the notes after them.", "structure": {"cell": {"a": 10.626}, "sites": [["Cs", "8c", 0.25, 0.25, 0.25], ["Ag", "4a", 0, 0, 0], ["Y", "4b", 0.5, 0.5, 0.5], ["Cl", "24e", 0.2537, 0, 0]], "relaxed_in": "r²SCAN+rVV10", "starting_structure": "a calculated one from the Materials Project"}, "values": {"electron_mass_mₑ": 1.1, "electron_density_of_states_mass_mₑ": 2.2, "effective_density_of_conduction_states_at_300_K_per_cm3": 8.2e+19, "conduction_bottom_at": "X", "distance_to_the_next_conduction_band_eV": 0.0, "hole_mass_mₑ": 1.2, "hole_density_of_states_mass_mₑ": 9.2, "effective_density_of_valence_states_at_300_K_per_cm3": 7e+20, "valence_top_at": "L", "distance_to_the_next_valence_band_eV": 0.0}, "ground_state": {"method": "r²SCAN+rVV10", "program": "dft", "energy_above_hull_meV_per_atom": 0, "magnetic_order": "none"}, "notes_on_the_results": {"notes": ["Two bands meet at the valence top, to within 5 meV.", "HSE06 puts the conduction bottom at Γ, so the electrons' masses may differ from these."]}, "run_times": {"this_property": ["r²SCAN+rVV10 single point with band energies (10 atoms, 3×3×3 k-mesh, bands at 16 k-points): 8 s on 4 vCPUs (AMD EPYC).", "r²SCAN+rVV10 single point with band energies, 5 runs (10 atoms, 3×3×3 k-mesh): from 4 s (bands at 111 k-points) to 23 s (bands at 320 k-points) on 16 vCPUs, summing to 75 s.", "BoltzTraP2, band interpolation and Boltzmann transport (10 atoms, 6 bands, 430 irreducible k-points): 11 s on 4 vCPUs (AMD EPYC).", "Together these used 21 vCPU-minutes."]}}